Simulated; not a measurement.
{"formula": "K2ZnSe2", "space_group": "Ibam", "property": "effective masses", "method": {"name": "r²SCAN+rVV10 without spin–orbit coupling or phonons, as the bare bands' conductivity masses, averaged over each edge's carriers at 300 K", "program": "The DFT code and BoltzTraP2 26.3.1", "known_error": "In our tests against HSE06 with spin–orbit coupling, r²SCAN's mean masses were 8% off for the electrons of 12 semiconductors and 13% off for the holes of nine, which were mostly too light."}, "notes": ["A carrier's mass is the harmonic mean over directions.", "The distance to the next band is the least at one k-point, among the states within 0.1 eV of the edge.", "The remaining notes are on the crystal's structure and ground state.", "The gap in r²SCAN+rVV10 is typically 20 to 30% too narrow, by our tests."], "structure": {"cell": {"a": 6.851, "b": 13.095, "c": 6.401}, "sites": [["K", "8j", 0.174, 0.356, 0], ["Zn", "4a", 0, 0, 0.25], ["Se", "8j", 0.1924, 0.105, 0]], "relaxed_in": "r²SCAN+rVV10", "starting_structure": "a calculated one from the Materials Project"}, "values": {"electron_mass_mₑ": 0.26, "electron_masses_by_direction_mₑ": {"along c": 0.24, "along a": 0.27, "along b": 0.28}, "electron_density_of_states_mass_mₑ": 0.26, "effective_density_of_conduction_states_at_300_K_per_cm3": 3.3e+18, "conduction_bottom_at": "Γ", "distance_to_the_next_conduction_band_eV": 1.11, "hole_mass_mₑ": 2.9, "hole_masses_by_direction_mₑ": {"along a": 2.2, "along b": 2.6, "along c": 4.6}, "hole_density_of_states_mass_mₑ": 5.5, "effective_density_of_valence_states_at_300_K_per_cm3": 3.3e+20, "valence_top_at": "Γ", "distance_to_the_next_valence_band_eV": 0.0}, "ground_state": {"method": "r²SCAN+rVV10", "program": "dft", "energy_above_hull_meV_per_atom": 0, "magnetic_order": "none"}, "notes_on_the_results": {"notes": ["Two bands meet at the valence top, to within 5 meV."]}, "run_times": {"this_property": ["r²SCAN+rVV10 single point with band energies (10 atoms, 32 k-points, bands at 40 k-points): 19 s on 4 vCPUs (Intel Xeon).", "r²SCAN+rVV10 single point with band energies, 5 runs (10 atoms, 32 k-points): from 8 s (bands at 251 k-points) to 15 s (bands at 320 k-points) on 16 vCPUs (AMD EPYC), summing to 52 s.", "BoltzTraP2, band interpolation and Boltzmann transport (10 atoms, 5 bands, 571 irreducible k-points): 13 s on 4 vCPUs (Intel Xeon).", "Together these used 16 vCPU-minutes."]}}